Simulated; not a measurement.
{"formula": "Sc5Bi2Sb2", "space_group": "Cmce", "property": "electric field gradients and quadrupole couplings", "method": {"name": "r²SCAN", "program": "dft", "known_error": "In our tests on 74 crystals, none a known magnet or with a U, 83 quadrupole couplings lay typically 10% from the measured ones, but small ones can be far off, and in four salts with nearly degenerate d orbitals Fe's Mössbauer splittings were mostly 1.6 to 3 times too large."}, "notes": ["The gradients are for atoms at rest. Vzz is the tensor's principal value of largest size. A coupling is the size of eQVzz/h, for the isotope's tabulated quadrupole moment Q (Stone, IAEA, INDC(NDS)-0833, 2021, and for Bi arXiv:2503.19488). A site's number counts its element's sites in the structure's order. The gradients are calculated with harder PAW data than usual, which can change the gradients at elements other than Bi by about a tenth.", "Spin–orbit coupling is left out, which can move the gradients at and beside Bi and Sb. In our tests it moved some heavy elements' by next to nothing, and Bi's in Bi₂Se₃ by over half.", "The gradients are those of the magnetic state, whose order, uneven filling of the orbitals or slight distortion can give a site a gradient or an asymmetry that the structure's symmetry forbids. Where it makes a site's atoms differ, the largest is given. An NQR line leaves out the hyperfine field of that order, which would split it.", "The remaining notes are on the crystal's structure and ground state.", "r²SCAN can give a metal moments that are too large, or that the real one lacks, and can choose the wrong order."], "caution": "Some of these results are doubtful; see the notes after them.", "structure": {"cell": {"a": 14.582, "b": 7.836, "c": 7.825}, "sites": [["Sc", "4a", 0, 0, 0], ["Sc", "16g", 0.1314, 0.1532, 0.3419], ["Bi", "8d", 0.2023, 0, 0], ["Sb", "8f", 0, 0.1477, 0.6448]], "relaxed_in": "r²SCAN", "starting_structure": "a calculated one from the Alexandria database"}, "values": {"sites": {"Sc1": {"Vzz_1e21_V_per_m2": 0.74, "asymmetry": 0.53, "isotope": "45Sc", "quadrupole_coupling_size_MHz": 3.91, "highest_NQR_line_MHz": 0.814}, "Sc2": {"Vzz_1e21_V_per_m2": -1.77, "asymmetry": 0.37, "isotope": "45Sc", "quadrupole_coupling_size_MHz": 9.39, "highest_NQR_line_MHz": 1.98}, "Bi": {"Vzz_1e21_V_per_m2": -15.8, "asymmetry": 0.88, "Vzz_axis": "along a (towards a neighbouring Sc)", "isotope": "209Bi", "quadrupole_coupling_size_MHz": 161, "highest_NQR_line_MHz": 25.1}, "Sb": {"Vzz_1e21_V_per_m2": 4.73, "asymmetry": 0.15, "isotope": "121Sb", "quadrupole_coupling_size_MHz": 62.2, "highest_NQR_line_MHz": 18.6}}}, "ground_state": {"method": "r²SCAN", "program": "dft", "energy_above_hull_meV_per_atom": 37, "magnetic_order": "ferromagnetic"}, "notes_on_the_results": {"notes": ["By Löwdin's projections, Bi's p orbital along the axis of Vzz holds 1.36 electrons, and the two across it 1.34 each on average. These counts move charge from anions to cations, so they compare only between sites with like neighbours, and to about 0.03 electron. In our tests an imbalance of under 0.2 electron followed the gradient poorly.", "At Sc1, Sc2 and Sb, a coarser mesh of k-points may change the gradient by up to a quarter, or by 0.04 × 10²¹ V/m² where it is small.", "Where the asymmetry is near 1, Vzz's sign and axis say little."]}, "run_times": {"this_property": ["r²SCAN single point with electric field gradients, 2 runs (18 atoms, spin-polarised, 800 eV cutoff): 2.5 min (200 k-points) and 4.7 min (448 k-points) on 16 vCPUs (AMD EPYC).", "r²SCAN single point (18 atoms, 240 k-points, spin-polarised): 2.2 min on 16 vCPUs (AMD EPYC).", "Together these used 2.5 vCPU-hours."]}}